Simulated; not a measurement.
{"formula": "Y2IrSn2", "space_group": "C2/m", "property": "relaxed structure and formation energy", "method": {"name": "r²SCAN", "program": "dft", "known_error": "On alloys and other crystals with few anions or none in our tests, it missed measured formation enthalpies by 0.05 eV per atom and volumes by 1.5% on average. Its competing phases and elements may have used one too. Put on one zero, their energies agreed within 0.13 meV per atom in nine of ten, but about one magnetic run in fifty ended in another state."}, "notes": ["A learned potential took the relaxation's first steps, and DFT finished it. No distortion of lower symmetry was looked for, except any that an order of spins or orbitals brings, so the crystal may be unstable against one.", "The values with spin–orbit coupling rest on a further run, with no atom moved. All the others leave it out.", "The hull is built from a list of measured and predicted phases of these elements, in the same method. Most of those were relaxed by a learned potential and then loosely by DFT, which in a few left the potential's cell as it was.", "In our tests the cohesive energies of 22 transition metals missed by 0.4 eV per atom on average, and a compound carries its elements' errors in proportion.", "The states at the Fermi level are averaged over about 0.1 eV.", "A label such as Y1 counts that element's sites, in the structure's order.", "The formation energy is relative to hcp Y (ferromagnetic in r²SCAN, unlike the real metal; the moments lower that metal by about 40 meV per Y atom), fcc Ir and grey Sn.", "Our list of phases has no other structure of this formula, so none was compared.", "r²SCAN puts grey tin, the reference for Sn, about 0.1 eV per atom too far below white tin, the metal (against the real difference in Mehl et al., arXiv:2010.07168). So a metal's formation energy can be about 0.1 eV too high for each Sn atom, as our fit to measured intermetallics also finds, with a wide scatter. That changes its energy above the hull only where elemental Sn is a competing phase."], "structure": {"cell": {"a": 10.922, "b": 4.481, "c": 10.962, "beta": 115.99}, "sites": [["Y", "4i", 0.0009, 0, 0.1704], ["Y", "4i", 0.1875, 0, 0.6291], ["Ir", "4i", 0.2765, 0, 0.1741], ["Sn", "4i", 0.3436, 0, 0.9523], ["Sn", "4i", 0.4712, 0, 0.6167]], "relaxed_in": "r²SCAN", "before_relaxation": {"source": "a calculated one from the Open Quantum Materials Database", "space_group": "C2/m", "cell": {"a": 10.947, "b": 4.503, "c": 10.931, "beta": 116.01}, "sites": [["Y", "4i", 0.0018, 0, 0.1719], ["Y", "4i", 0.1861, 0, 0.6269], ["Ir", "4i", 0.2764, 0, 0.1744], ["Sn", "4i", 0.3448, 0, 0.9515], ["Sn", "4i", 0.469, 0, 0.6164]]}}, "values": {"formation_energy_eV_per_atom": -0.893, "energy_above_hull_meV_per_atom": 0, "cohesive_energy_eV_per_atom": 5.27, "band_gap_eV": 0.0, "states_at_fermi_level_per_eV_per_atom": 0.44, "unenhanced_sommerfeld_coefficient_mJ_per_K2_per_mol_of_atoms": 1.03, "density_g_per_cm3": 8.37, "volume_Å3_per_atom": 24.11, "magnetic_order": "none", "formation_energy_with_spin_orbit_eV_per_atom": -0.89, "band_gap_with_spin_orbit_eV": 0.0, "states_at_fermi_level_with_spin_orbit_per_eV_per_atom": 0.44, "dimensions_of_bonding": 3, "is_polar": false, "nearest_neighbours_Å": {"Ir–Sn": 2.66, "Y–Ir": 2.99}, "neighbours": {"Y1": "4 Ir (1 at 2.99, 2 at 3.33 and 1 at 3.66 Å), 7 Sn at 3.15 to 3.42 Å and 2 Y at 3.61 and 3.73 Å", "Y2": "2 Ir at 3.01 Å, 6 Sn at 3.16 to 3.34 Å and 1 Y at 3.61 Å", "Ir": "4 Sn (2 at 2.66, 1 at 2.70 and 1 at 2.83 Å) and 5 Y (1 at 2.99, 2 at 3.01 and 2 at 3.33 Å)", "Sn1": "3 Ir (2 at 2.66 and 1 at 2.83 Å), 1 Sn at 3.10 Å and 6 Y at 3.18 to 3.42 Å", "Sn2": "1 Ir at 2.70 Å, 1 Sn at 2.89 Å and 7 Y at 3.15 to 3.34 Å"}, "lowest_mixture_of_other_formulas": [{"formula": "YIrSn", "space_group": "P-62m", "share_of_atoms": 0.6, "formation_energy_eV_per_atom": -0.91, "structure_is_by_analogy": true}, {"formula": "YSn", "space_group": "Cmcm", "share_of_atoms": 0.4, "formation_energy_eV_per_atom": -0.853, "structure_is_by_analogy": true}], "energy_above_that_mixture_meV_per_atom": -6}, "notes_on_the_results": {"notes": ["The relaxed crystal is itself among the listed phases, one from OQMD.", "No lower state came from starting with parallel spins."]}, "run_times": {"relaxation_and_ground_state": ["The learned potential PET-MAD, first guess at the structure, which DFT may not use (10 atoms): 12 s on 4 vCPUs (AMD EPYC).", "r²SCAN single point, 2 runs (10 atoms): 14 s (128 k-points, light settings) and 27 s (50 k-points, spin-polarised) on 4 vCPUs (AMD EPYC).", "r²SCAN single point, 3 runs (10 atoms): from 8 s (128 k-points, spin-polarised, light settings) to 12 s (450 k-points) on 16 vCPUs (AMD EPYC), summing to 30 s.", "r²SCAN relaxation (10 atoms, 196 k-points, 6 steps): 17 s on 16 vCPUs (AMD EPYC).", "r²SCAN single point with band energies (10 atoms, 240 k-points, bands at 278 k-points): 23 s on 16 vCPUs (AMD EPYC).", "r²SCAN single point with density of states (10 atoms, 100 k-points, 800-point k-mesh for the density of states): 10 s on 16 vCPUs (AMD EPYC).", "r²SCAN+SOC single point with density of states (10 atoms, 100 k-points, 800-point k-mesh for the density of states): 43 s on 16 vCPUs (AMD EPYC).", "Together these used 36 vCPU-minutes."]}}